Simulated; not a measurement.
{"formula": "La3Zn2Sb3O14", "space_group": "R-3m", "property": "Seebeck coefficient against doping and temperature", "of": {"carriers": "holes"}, "method": {"name": "Boltzmann equation at a constant relaxation time, on r²SCAN's bands with spin–orbit coupling", "program": "The DFT code and BoltzTraP2 26.3.1", "known_error": "In our only tests with gaps over 1 eV in r²SCAN, on three oxides and TiCoSb, whose gaps reach 2.2 eV, it fell short of all 14 measured coefficients, typically by a third."}, "notes": ["BoltzTraP2 interpolated the bands from 94 k-points that symmetry leaves distinct, and misses further points near the edges by about 2 meV.", "Each mass is that of one parabolic band with as many holes and the same conductivity or Seebeck coefficient.", "The values without an axis are for grains of all orientations side by side.", "While one sign of carrier conducts, the coefficient depends on how the relaxation time changes with energy, and not on its length. The second set of values has scattering in proportion to the density of states, which in doped crystals missed measurements by more, nearly always falling short, and sometimes had the wrong sign.", "The highest power factor is sought among the dopings of 10¹⁷ to 10²¹ per cm³ that give the coefficient the carriers' own sign, and leave the Fermi level within 0.5 eV of the gap.", "Doping only moves the Fermi level in the static crystal's bands, which is crude at 10²¹ per cm³. Phonon drag and polarons are left out, and whether the crystal can be so doped or so heated isn't calculated.", "The remaining notes are on the crystal's structure and ground state.", "The gap in r²SCAN is typically 20 to 30% too narrow, by our tests."], "structure": {"cell": {"a": 7.55, "c": 17.551}, "sites": [["La", "9d", 0.5, 0, 0.5], ["Zn", "3a", 0, 0, 0], ["Zn", "3b", 0, 0, 0.5], ["Sb", "9e", 0.5, 0, 0], ["O", "6c", 0, 0, 0.1073], ["O", "18h", 0.1296, 0.8704, 0.6871], ["O", "18h", 0.1442, 0.8558, 0.4428]], "relaxed_in": "r²SCAN", "starting_structure": "a guess, made by putting other elements into another crystal's structure, and relaxing or resizing it with learned potentials"}, "values": {"net_doping_per_cm3": [1e+18, 1e+19, 1e+20, 1e+21], "seebeck_coefficient_microvolt_per_K": {"300 K": [646, 448, 255, 97], "600 K": [735, 537, 340, 153], "900 K": [776, 578, 380, 184]}, "seebeck_coefficient_with_scattering_by_density_of_states_microvolt_per_K": {"300 K": [566, 369, 184, 35], "600 K": [668, 469, 274, 95], "900 K": [726, 528, 331, 144]}, "seebeck_coefficient_by_axis_microvolt_per_K": {"a": {"300 K": [637, 439, 247, 87], "600 K": [725, 527, 330, 143], "900 K": [770, 571, 373, 180]}, "c": {"300 K": [655, 458, 264, 105], "600 K": [745, 546, 349, 161], "900 K": [781, 583, 385, 188]}}, "conductivity_over_relaxation_time_1e18_per_ohm_m_s": {"300 K": [0.016, 0.16, 1.6, 13], "600 K": [0.012, 0.12, 1.2, 9.8], "900 K": [0.0087, 0.087, 0.86, 7.6]}, "conductivity_over_relaxation_time_by_axis_1e18_per_ohm_m_s": {"a": {"300 K": [0.012, 0.12, 1.2, 9.1], "600 K": [0.0083, 0.082, 0.81, 6.6], "900 K": [0.0058, 0.058, 0.57, 5.0]}, "c": {"300 K": [0.024, 0.24, 2.4, 21], "600 K": [0.019, 0.19, 1.9, 16], "900 K": [0.014, 0.14, 1.4, 13]}}, "fermi_level_below_the_valence_band_top_eV": {"300 K": [-0.12, -0.06, 0.0, 0.1], "600 K": [-0.32, -0.2, -0.08, 0.06], "900 K": [-0.54, -0.36, -0.18, 0.01]}, "conductivity_mass_in_electron_masses": {"300 K": [1.7, 1.8, 1.8, 2.2], "600 K": [2.4, 2.4, 2.4, 2.9], "900 K": [3.2, 3.3, 3.3, 3.7]}, "seebeck_mass_in_electron_masses": {"300 K": [3.3, 3.3, 3.3, 3.5], "600 K": [3.3, 3.3, 3.3, 3.1], "900 K": [3.0, 3.0, 3.0, 2.8]}, "highest_power_factor_over_relaxation_time_1e10_W_per_m_K2_s": {"300 K": 14, "600 K": 24, "900 K": 26}, "doping_at_that_power_factor_per_cm3": {"300 K": 4e+20, "600 K": 7e+20, "900 K": 9e+20}, "seebeck_coefficient_at_that_power_factor_microvolt_per_K": {"300 K": 147, "600 K": 180, "900 K": 191}, "gap_of_these_bands_eV": 2.95}, "ground_state": {"method": "r²SCAN", "program": "dft", "energy_above_hull_meV_per_atom": 0, "magnetic_order": "none"}, "notes_on_the_results": {"notes": ["The bands have a gap of 2.95 eV, against a gap of 2.95 eV without spin–orbit coupling. r²SCAN puts empty f bands too low and filled ones too high, so these results would be unreliable if the narrow f bands of La lay near a band edge, which this calculation doesn't tell.", "Within 0.3 eV of their top, the valence bands have maxima at Γ (one valley, shared by 2 bands)."]}, "run_times": {"this_property": ["r²SCAN+SOC single point with band energies, 3 runs (22 atoms, 50 k-points): from 15 s (bands at 19 k-points) to 27 s (bands at 69 k-points) on 16 vCPUs (AMD EPYC), summing to 63 s.", "BoltzTraP2, band interpolation and Boltzmann transport (22 atoms, 14 bands, 94 irreducible k-points): 4 s on 4 vCPUs (Intel Xeon).", "BoltzTraP2, band interpolation and search for valleys (22 atoms, 14 bands, 94 irreducible k-points): 2 s on 4 vCPUs (AMD EPYC).", "Together these used 17 vCPU-minutes."]}}